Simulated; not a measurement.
{"formula": "GdPtGe2", "space_group": "Immm", "property": "Mössbauer parameters", "of": {"nucleus": "155Gd"}, "method": {"name": "r²SCAN", "program": "dft", "known_error": "In our tests its isomer shifts missed 17 measured ones by 0.02 mm/s on average, of a range of 0.7."}, "notes": ["The parameters are for atoms at rest. Velocities are for the γ ray of 86.5 keV. The coupling is eQVzz, for the ground level's tabulated quadrupole moment Q of +1270 mb (Stone, IAEA, INDC(NDS)-0833, 2021). A site's number counts its element's sites in the structure's order.", "The isomer shift is against a source in SmPd₃, from the density at the nucleus by a straight line that is fitted to the measured shifts of 17 sites. Thirteen of those sites are in closely related silicides, and none is in an oxide. In our tests on three metals, Vzz was 0.4 to 1.6 times the measured one.", "Spin–orbit coupling is left out, which can move the gradients at and beside Gd and Pt. In our tests it moved some heavy elements' by next to nothing, and Bi's in Bi₂Se₃ by over half.", "The gradients are those of the magnetic state, whose order, uneven filling of the orbitals or slight distortion can give a site a gradient or an asymmetry that the structure's symmetry forbids.", "The remaining notes are on the crystal's structure and ground state.", "r²SCAN can choose the wrong magnetic order in a metal."], "caution": "The crystal's structure or ground state is in some doubt; see the notes after the results.", "values": {"sites": {"Gd1": {"isomer_shift_mm_per_s": 0.65, "quadrupole_coupling_mm_per_s": 3.11, "Vzz_1e21_V_per_m2": 7.08, "asymmetry": 0.32, "Vzz_axis": "along b"}, "Gd2": {"isomer_shift_mm_per_s": 0.6, "quadrupole_coupling_mm_per_s": -1.97, "Vzz_1e21_V_per_m2": -4.48, "asymmetry": 0.0, "Vzz_axis": "along b (towards a neighbouring Ge)"}}, "mean_isomer_shift_mm_per_s": 0.63}, "structure": {"cell": {"a": 4.356, "b": 8.728, "c": 16.454}, "sites": [["Gd", "4g", 0, 0.2392, 0], ["Gd", "4i", 0, 0, 0.2016], ["Pt", "8l", 0, 0.247, 0.3514], ["Ge", "4i", 0, 0, 0.4271], ["Ge", "4j", 0.5, 0, 0.074], ["Ge", "8l", 0, 0.3494, 0.2006]], "relaxed_in": "r²SCAN", "starting_structure": "a calculated one from the Open Quantum Materials Database"}, "ground_state": {"method": "r²SCAN", "program": "dft", "energy_above_hull_meV_per_atom": 0, "magnetic_order": "antiferromagnetic", "kind_of_order_is_decided_in_this_method": false}, "notes_on_the_results": {"notes": ["No hyperfine field is given, since in our tests at Eu and Gd its contact part was 3 to 8 times the whole measured field.", "The remaining notes are on the crystal's structure and ground state.", "The magnetic order is undecided, since the lowest states are too close to rank with confidence."]}, "run_times": {"this_property": ["r²SCAN single point with electric field gradients, 2 runs (32 atoms, spin-polarised): 2.1 min (84 k-points) and 3.8 min (180 k-points) on 16 vCPUs (AMD EPYC)."]}}